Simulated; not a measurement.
{"formula": "CuVO3", "space_group": "Im-3", "property": "band gap", "method": {"name": "HSE06, without phonons or spin–orbit coupling", "program": "dft", "known_error": "In our tests on 44 magnetic insulators of 3d metals, HSE06 missed the measured gap, mostly an edge of absorption, by 0.7 eV on average, and was usually too wide."}, "notes": ["The least direct gap is taken within one spin.", "HSE06's band edges were sought on its k-mesh, at points where the ground state's bands lie at or near their edges, and where its own levels pointed to a narrower gap. So a place that symmetry doesn't fix is usually taken from those bands, and is only rough.", "HSE06 can hold up moments and open a false gap in a compound that is really a metal, as many with one d electron or a mixed valence are.", "Coordinates of k are in the reciprocal axes of the conventional cell.", "The remaining notes are on the crystal's structure and ground state.", "A real form can lie above another if it is made at high pressure or temperature. DFT can also misrank two forms, as r²SCAN puts rutile above anatase, and hcp Co above bcc.", "r²SCAN binds monovalent Cu in oxides too weakly against divalent Cu and the metal, by about 0.1 eV for each Cu atom in our test against measurement. So it makes Cu₂O unstable against CuO and Cu, though the real one is stable.", "Without a U, r²SCAN can turn an insulating oxide or halide with moments into a metal.", "r²SCAN can give a metal moments that are too large, or that the real one lacks, and can choose the wrong order."], "caution": "Some of these results are doubtful; see the notes after them.", "structure": {"cell": {"a": 7.217}, "sites": [["Cu", "2a", 0, 0, 0], ["Cu", "6b", 0, 0.5, 0.5], ["V", "8c", 0.25, 0.25, 0.25], ["O", "24g", 0, 0.1847, 0.3023]], "relaxed_in": "r²SCAN", "starting_structure": "a calculated one from the Materials Project"}, "values": {"band_gap_eV": 0.82, "gap_type": "indirect", "valence_top_at": "near k = (0.4, 0.4, 0)", "conduction_bottom_at": "H", "least_direct_gap_eV": 1.02, "least_direct_gap_at": "H", "sizes_of_the_largest_moments_within_atomic_spheres_μB": {"V": 0.75, "Cu": 0.7}}, "ground_state": {"method": "r²SCAN", "program": "dft", "energy_above_hull_meV_per_atom": 75, "band_gap_eV": 0.0, "magnetic_order": "ferrimagnetic"}, "notes_on_the_results": {"notes": ["Both edges belong to the spin of the negative moments.", "HSE06's state is the lower of two that were found with the d or f orbitals filled differently, by 41 meV per atom.", "The structure was relaxed as a metal's, since r²SCAN leaves it no gap.", "The remaining notes are on the crystal's structure and ground state.", "The crystal lies 75 meV per atom above another structure of this formula, one from the Materials Project in space group R-3."]}, "run_times": {"this_property": ["HSE06 single point with band energies, 3 runs (20 atoms, 5×5×5 k-mesh, spin-polarised): from 5.3 min (bands at 8 k-points) to 18 min (bands at 9 k-points) on 16 vCPUs, summing to 40 min.", "PBEsol+U single point, 4 runs (20 atoms, 3×3×3 k-mesh, spin-polarised): 5 to 14 s each on 4 vCPUs (AMD EPYC), summing to 41 s.", "PBEsol+U search for the lowest filling of the orbitals (20 atoms, 3×3×3 k-mesh, spin-polarised, light settings): 86 s on 4 vCPUs (AMD EPYC).", "Together these used 11 vCPU-hours."]}}